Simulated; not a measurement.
{"formula": "PdB2S4O16", "space_group": "P-1", "property": "band gap", "method": {"name": "HSE06, without phonons or spin–orbit coupling, but for the values that name the coupling", "program": "dft", "known_error": "We have no test on such crystals, and in our tests on nine compounds of Pd, Pt or Ir without moments, none an oxide, fluoride or chloride, HSE06 missed the measured gap by 0.3 eV on average, either way."}, "notes": ["If this gap lies between the filled and the empty d levels of Pd, excitations within that shell can absorb light far below it.", "Coordinates of k are in the reciprocal axes of the conventional cell."], "structure": {"cell": {"a": 5.294, "b": 7.163, "c": 7.909, "alpha": 73.63, "beta": 78.81, "gamma": 92.91}, "sites": [["Pd", "1a", 0, 0, 0], ["B", "2i", 0.1022, 0.2787, 0.4781], ["S", "2i", 0.0754, 0.4266, 0.7605], ["S", "2i", 0.2669, 1.0117, 0.3128], ["O", "2i", 0.0639, 0.0832, 0.2145], ["O", "2i", 0.1158, 0.4369, 0.3119], ["O", "2i", 0.1074, 0.7366, 0.109], ["O", "2i", 0.168, 0.8069, 0.4468], ["O", "2i", 0.2147, 0.3568, 0.6038], ["O", "2i", 0.2818, 0.1398, 0.4364], ["O", "2i", 0.2648, 0.5151, 0.8257], ["O", "2i", 0.5152, 1.0035, 0.2128]], "relaxed_in": "r²SCAN+rVV10", "starting_structure": "a guess, made by putting other elements into another crystal's structure, and relaxing or resizing it with learned potentials"}, "values": {"band_gap_eV": 3.67, "gap_type": "direct", "valence_top_at": "zone-boundary point k = (0.5, 0, 0.5)", "conduction_bottom_at": "zone-boundary point k = (0.5, 0, 0.5)", "least_direct_gap_eV": 3.67, "band_gap_with_spin_orbit_eV": 3.64}, "ground_state": {"method": "r²SCAN+rVV10", "program": "dft", "energy_above_hull_meV_per_atom": 6, "band_gap_eV": 1.81, "magnetic_order": "none"}, "notes_on_the_results": {"notes": ["The conduction bands are as low at the zone-boundary point k = (0, 0, 0.5), to within 0.01 eV.", "The gap with spin–orbit coupling is HSE06's, less the 0.03 eV that the coupling takes from the gap in r²SCAN on this structure."]}, "run_times": {"this_property": ["HSE06 single point with band energies (23 atoms, 45 k-points, bands at 8 k-points): 41 s on 16 vCPUs (AMD EPYC).", "r²SCAN single point (23 atoms, 45 k-points): 16 s on 4 vCPUs (AMD EPYC).", "r²SCAN single point (23 atoms, 144 k-points): 11 s on 16 vCPUs (AMD EPYC).", "r²SCAN single point with band energies, 2 runs (23 atoms, 45 k-points): 11 s (bands at 60 k-points) and 16 s (bands at 149 k-points) on 16 vCPUs (AMD EPYC).", "r²SCAN+SOC single point with band energies (23 atoms, 45 k-points, with a search for the band edges over many further k-points): 24 s on 16 vCPUs (AMD EPYC).", "Together these used 29 vCPU-minutes.", "Of these, the runs added for a study of the band edges with spin–orbit coupling (methods run: r²SCAN, r²SCAN+SOC) used 18 vCPU-minutes.", "A calculation may also rest on runs that weren't added for it."]}}